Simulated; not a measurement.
{"formula": "YTaO4", "space_group": "I4_1/a", "property": "elastic stiffness", "method": {"name": "r²SCAN, from the stresses under strains of about 1% with the atoms relaxed, at 0 K", "program": "dft", "known_error": "In our tests of r²SCAN on semiconductors and insulators without moments, the bulk modulus was typically 6% from the measured one (167 crystals), and the shear modulus 4%, mostly too high (57)."}, "notes": ["The constants are the independent ones, in Voigt's notation, with x along a and y in the plane of a and b.", "The values leave out spin–orbit coupling.", "The remaining notes are on the crystal's structure and ground state.", "In a wide-gap oxide of Ti, V, Nb, Ta, Mo or W, the gap in r²SCAN is typically 0 to 15% below the measured edge of absorption, by our tests."], "caution": "The crystal's structure or ground state is in some doubt; see the notes after the results.", "values": {"bulk_modulus_GPa": null, "shear_modulus_GPa": null, "young_modulus_GPa": null, "poisson_ratio": null, "elastically_stable": false, "elastic_constants_GPa": {"C11": 259, "C12": 139, "C13": 68.3, "C33": 221, "C44": 32.4, "C66": -20.7, "C16": -71.0}, "density_g_per_cm3": 7.49}, "measured": ["Measured on YTaO4 (phase not stated): density 7.5 g/cm³ (Nb-activated phosphor)."], "structure": {"origin_choice": 2, "cell": {"a": 5.198, "c": 10.96}, "sites": [["Y", "4a", 0, 0.25, 0.125], ["Ta", "4b", 0, 0.25, 0.625], ["O", "16f", 0.1793, 0.0015, 0.7156]], "relaxed_in": "r²SCAN", "starting_structure": "a guess, made by putting other elements into another crystal's structure, and relaxing or resizing it with learned potentials"}, "ground_state": {"method": "r²SCAN", "program": "dft", "energy_above_hull_meV_per_atom": 15, "magnetic_order": "none"}, "notes_on_the_results": {"notes": ["The crystal is mechanically unstable, and has no moduli: a strain in the proportions ε₁ = 0.3, ε₂ = −0.3, ε₆ = 1 lowers its energy.", "The remaining notes are on the crystal's structure and ground state.", "The crystal lies 15 meV per atom above another structure of this formula, a measured one (COD 1535553) in space group P2/c."]}, "run_times": {"this_property": ["r²SCAN relaxation in a fixed cell for the elastic constants, 4 runs (12 atoms, 128 k-points, 5 steps): 6 to 18 s each on 16 vCPUs (AMD EPYC), summing to 48 s.", "r²SCAN relaxation in a fixed cell for the elastic constants (12 atoms, 128 k-points, 1 step): 11 s on 4 vCPUs (AMD EPYC).", "Together these used 14 vCPU-minutes."]}}